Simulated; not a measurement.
{"formula": "YCuAs2", "space_group": "P4/nmm", "property": "optical response and colour of a metal", "method": {"name": "r²SCAN", "program": "dft", "known_error": "In our tests on 21 metals, its reflectance near 633 nm missed the measured one by 4 percentage points in the median, but by 19 to 28 in copper, TiN and AuAl₂, and in an earlier test by 38 in VN."}, "notes": ["The spectrum is that of independent particles, without local fields or spin–orbit coupling. The free electrons' damping isn't calculated, but taken as 0.1 eV. The transitions between bands are smeared by 0.1 eV, and their lifetimes, which would smooth peaks and dips, are left out.", "A reflectance is a flat surface's at normal incidence, and the colour is that of its mirror reflection in daylight. They and ε are means over polarisations. The film is free-standing and has that mean ε, and the sunlight is AM1.5G. The sphere is far smaller than the wavelength, and a value for a range is a mean over photon energy. The dip is the lowest clear local minimum from 390 to 750 nm, and its place is only rough.", "r²SCAN puts the filled d bands of Cu too high, so any transitions from them begin too low, in a true metal by some tenths of an eV.", "The lowest plasmon is taken as the first energy at which ε₁ rises through zero with an ε₂ under 2, or under 5 if that zero is sharp. The strongest peak of energy loss can lie far higher. Over 8 eV ε₁ often grazes zero, so the plasmon can be many eV wide, and another zero could have counted. Its energy hasn't been tested against measurement."], "values": {"unscreened_plasma_energy_of_free_electrons_eV": 5.31, "least_unscreened_plasma_energy_over_polarisations_eV": 1.19, "polarisation_of_plasmon_and_onset": "across c", "lowest_plasmon_eV": 16.96, "interband_onset_eV": null, "reflectance_percent": {"450 nm": 41, "550 nm": 41, "633 nm": 48, "650 nm": 48}, "permittivity_at_633_nm": {"ε1": 2.5, "ε2": 12}, "dip_in_reflectance": {"wavelength_nm": 490, "reflectance_percent": 38}, "interband_ε2": {"0.5 eV": 25, "0.75 eV": 19, "1 eV": 12, "1.25 eV": 11, "1.5 eV": 11, "2 eV": 12, "3 eV": 13, "5 eV": 7.6}, "colour_CIELAB": {"L*": 71, "a*": 6, "b*": 3, "C*": 7}, "sunlight_absorbed_by_an_opaque_piece_percent": 46, "daylight_through_a_10_nm_film_percent": 37, "width_of_hyperbolic_range_eV": 0.99, "absorption_of_a_small_sphere_in_water_um2_per_um3": {"400 to 700 nm": 16, "700 to 1350 nm": 6.1}, "mean_interband_ε2_from_800_to_2500_nm": 15}, "structure": {"origin_choice": 2, "cell": {"a": 3.884, "c": 9.926}, "sites": [["Y", "2c", 0.25, 0.25, 0.2643], ["Cu", "2a", 0.75, 0.25, 0], ["As", "2b", 0.75, 0.25, 0.5], ["As", "2c", 0.25, 0.25, 0.8428]], "relaxed_in": "r²SCAN", "starting_structure": "a measured one from the Crystallography Open Database"}, "ground_state": {"method": "r²SCAN", "program": "dft", "energy_above_hull_meV_per_atom": 0, "magnetic_order": "none"}, "notes_on_the_results": {"notes": ["The free electrons' plasma energy is 5.31 eV (6.5 across c and 1.2 along c). The plasmon is given for light polarised across c, where the crystal conducts best. That polarisation's ε₁ first rises through zero at 2.27 eV, but with an ε₂ of 8.6 that is too damped to count as a plasmon. The lowest zero that is sharp, or has little loss, is the plasmon at 16.96 eV.", "Up to 8 eV, the mean ε₂ of the transitions between bands has local peaks of 28 at 0.6 eV and 16 at 3.8 eV. For light polarised across c, the ε₂ of the transitions between bands is already over 1 at 0.3 eV, the lowest energy that is looked at, so no onset is given. A clear window, in which it stays under 1 just above the plasmon, is looked for only where the plasmon lies under 5 eV.", "At 633 nm, by axis, ε is −2.9 + 12i across c and 13 + 13i along c. Depending on the polarisation, it reflects 51% across c and 42% along c, a contrast of 8 points by the unrounded values.", "Between 0.5 and 5 eV, a small sphere of it in water absorbs with its most prominent peak at 2.24 eV, where its cross-section for each volume is 19 μm² per μm³ and ε is −0.51 + 8.8i for the polarisation that absorbs most. By 5 eV that cross-section has risen further, to 64. The sphere's plasmon needs ε₁ near −3.5 and a small ε₂.", "From 0.35 eV to 1.34 eV the crystal is hyperbolic: ε₁ is negative for one polarisation and positive for another, and in both larger in size than ε₂. The loss matters least at 0.80 eV, where ε is −60 + 29i across c and 18 + 8.8i along c. Its lower end is set by the positive ε₁, where ε is 12 + 12i along c. Its upper end is set by the negative ε₁, where ε is −13 + 13i across c."]}, "run_times": {"this_property": ["r²SCAN single point with independent-particle optics (8 atoms, 384 k-points, 54 empty bands): 13 min on 4 vCPUs (AMD EPYC)."]}}